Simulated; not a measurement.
{"formula": "SrNiRu2O8", "space_group": "C2/m", "property": "vacancy", "of": {"defect": "Ni vacancy", "charge": 0}, "method": {"name": "r²SCAN+U (U = 2.4 eV on Ni) supercell, relaxed in a fixed cell", "program": "dft", "known_error": ""}, "notes": ["Only the neutral defect was calculated, though in a crystal with a gap a charged one may cost less.", "The remaining notes are on the crystal's structure and ground state.", "r²SCAN+U can choose the wrong magnetic order, or give one to a crystal that really has none."], "caution": "The crystal's structure or ground state is in some doubt; see the notes after the results.", "values": {"formation_energy_with_its_atom_put_in_its_element_eV": null, "element_as": null, "change_of_net_moment_muB": null}, "structure": {"cell": {"a": 8.348, "b": 5.755, "c": 7.321, "beta": 94.07}, "sites": [["Sr", "2a", 0, 0, 0], ["Ni", "2c", 0, 0, 0.5], ["Ru", "4i", 0.3792, 0, 0.7126], ["O", "4i", 0.2374, 0, 0.5249], ["O", "4i", 0.2962, 0, 0.9275], ["O", "8j", 0.0051, 0.2391, 0.2926]], "relaxed_in": "r²SCAN+U (U = 2.4 eV on Ni)", "starting_structure": "a calculated one from the Alexandria database"}, "ground_state": {"method": "r²SCAN+U", "program": "dft", "energy_above_hull_meV_per_atom": 102, "magnetic_order": "antiferromagnetic"}, "notes_on_the_results": {"notes": ["Its energy isn't settled. Of the 59 atoms over 5.0 Å away, it moves 6 by more than the 0.5 Å that is allowed. The largest such move is Sr's 0.62 Å, so the supercell may be too small for it, or the crystal unstable. The crystal itself has a lower form, into which the defect lets it relax. With the atom put back, the supercell of 96 atoms relaxes to 9 meV per atom under the crystal, or 0.88 eV in all. There Sr has moved furthest, by 0.52 Å, and to within 0.1 Å the space group is C2/c. In a supercell of 96 atoms that repeats every 10.1 Å, the calculation gave 2.80 eV for the vacancy, against Ni's fitted energy. The vacancy is set against the supercell relaxed without it, which lies 0.88 eV under the undistorted crystal. A lone vacancy's energy in this crystal may be very different, so nothing here counts as a value. A learned potential (PET-OMat) finds the crystal itself ready to distort, as DFT does, so DFT started from the undistorted crystal. There was no general search for other minima, and one may be lower. Two further starting structures for DFT had a new bond between two of the vacancy's anions. Those gave no clearly lower form.", "The remaining notes are on the crystal's structure and ground state.", "The crystal has moments on Ru, which has no U, and in our tests on such compounds the gap in r²SCAN+U was typically a third of HSE06's.", "The ground state leaves out spin–orbit coupling, which is strong on Ru, and can change or remove the moments, and with them the order and any gap."]}, "run_times": {"this_property": ["The learned potential PET-OMat, relaxations of a supercell with a vacancy (95 atoms, 1 defect position): 1.9 min on 16 vCPUs (AMD EPYC).", "r²SCAN+U relaxation in a fixed cell, 13 runs (9 k-points, spin-polarised): from 1.7 min (96 atoms, 6 steps) to 5.9 min (95 atoms, 13 steps) on 16 vCPUs (AMD EPYC), summing to 49 min.", "r²SCAN+U single point, 4 runs (spin-polarised): from 10 s (24 atoms, 36 k-points) to 2.7 min (96 atoms, 36 k-points) on 16 vCPUs (AMD EPYC), summing to 5.9 min.", "Together these used 15 vCPU-hours.", "Its runs, timed or not, include those on the perfect crystal, but not any shared ones behind its element's energy."]}}